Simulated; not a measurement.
{"material": "Nb3Se4", "space_group": "P6_3/m (176)", "method": "Plane-wave PAW DFT in our DFT code, on a perfect, fully ordered crystal, which may really be disordered, or stable only at another pressure or temperature. The main method, r²SCAN, relaxed it at 0 K within its space group, and searched its primitive cell for a lower electronic or magnetic state. Its Fermi surface is in r²SCAN, PBEsol, LAK (the meta-GGA of Lebeda, Aschebrock and Kümmel), HSE06 and r²SCAN with spin–orbit coupling, all from that structure and any moments, with no further search. Spin–orbit coupling is left out unless it's named. The interpolated bands were cut into sheets at a row of energies, for a thermal mean at 295 K, and Chambers's formula was summed over the electrons' semiclassical orbits on them, without magnetic breakdown. Except in any section on phonons, the scattering isn't calculated. Every state is assumed to have either the same mean free path λ or the same relaxation time, whose size then cancels from the weak-field Hall coefficient. The Hall tensors for assumed scattering in r²SCAN, PBEsol, LAK, HSE06 and r²SCAN with spin–orbit coupling, at 295 and 0 K, and any bands' parts of them, come instead from further runs, in which our own code summed the weak-field limit of Chambers's formula over the sheets' triangles, with no orbits. Those sheets were cut at the usual accuracy. In LAK and HSE06 that sum took a denser row of energies, since its terms change sharply with energy.", "definitions": "The Hall tensor R is that of E = (R B) × J, and is negative for electrons. Its mean is a third of its trace. The Hall density is 1/|eR|, from that mean, and counts the carriers only for a single round pocket. ρλ is the resistivity times an equal path, and its mean is that of the mean conductivity. The Hall mobility is the size of the mean R over the mean resistivity, so in an anisotropic metal it mixes directions. It's left out where the anisotropy is extreme, or puts it above the mobility for every choice of axes. The ballistic conductance is per area of the named plane. x lies along a, y in the plane of a and b, and z at right angles to both.", "tests": "Our tests, as shares of a Hall tensor's largest component (or of 0.5e-10 m³/C, if that is more), for assumed scattering: in the main method, finer meshes and sheets moved about 4,000 metals' tensors at 0 K by a median 0.3%, about one in 100 by over 10%, and the worst by 56%. Our own sum over the triangles stands in for the orbits where the usual sheets failed, where ρλ differs over tenfold between directions, or where the tensors at 0 and 295 K lie very far apart. In PBEsol, VASP with BoltzTraP2 repeated 131 cells of up to 8 atoms within a median 2.5% for equal paths and 5% for equal times, though a tenth were over about 20% off, and the worst 73%. The finer settings moved the mean transverse magnetoresistance at 100 T nm by a median 0.3% of itself and up to 20%, where it's over 0.001%. HSE06's k-mesh is twice as coarse as the others', and neither it nor the phonons' meshes were tested.", "lab_check": "Our Hall coefficients missed their lab check, which was fixed beforehand for equal paths. In 15 nonmagnetic compounds at room temperature, two of them silicides and none an aluminide, the main method's differed from the measured ones by a median 59%, with one sign wrong, and 5 of 14 elements' signs were wrong too. For equal times the compounds' differed by 57%, with no sign wrong. With the phonons' own scattering they differed by 39%, with no sign wrong, in the 14 that gave a value. Most of the measurements are of films or were read off figures, and three doubtful ones were left out. Other studies of three of our worst misses, which we looked for only afterwards, differ from those used by up to tenfold and lie nearer to ours, so these figures may overstate our errors up to twofold.", "series": ["The Nb–Se system: Hall coefficients", "Crystals in P6_3/m with 6 Nb and 2+6 X in the primitive cell: Hall coefficients"], "doubts": ["Some of these results are doubtful; see the notes after them."], "with_the_phonons'_scattering": "Its phonons weren't calculated, so its stability is unchecked too.", "Hall_coefficient_at_295_K_for_assumed_scattering_1e-10_m3_C": {"r²SCAN": {"equal_mean_free_paths": {"field along a": -1.83, "field along c": -50.1, "mean": -17.9}, "equal_relaxation_times": {"field along a": -12.9, "field along c": 37.2, "mean": 3.84}}, "PBEsol": {"equal_mean_free_paths": {"field along a": -4.2, "field along c": -44.8, "mean": -17.7}, "equal_relaxation_times": {"field along a": -15.5, "field along c": 9.99, "mean": -7.03}}, "LAK": {"equal_mean_free_paths": {"field along a": 1.23, "field along c": -32.1, "mean": -9.89}, "equal_relaxation_times": {"field along a": -13.0, "field along c": 32.2, "mean": 2.09}}, "HSE06": {"equal_mean_free_paths": {"field along a": 5.12, "field along c": 62.5, "mean": 24.3}, "equal_relaxation_times": {"field along a": -15.5, "field along c": 65.9, "mean": 11.6}}, "r²SCAN with spin–orbit coupling": {"equal_mean_free_paths": {"field along a": -0.553, "field along c": -64.4, "mean": -21.8}, "equal_relaxation_times": {"field along a": -12.2, "field along c": 43.4, "mean": 6.33}}}, "its_mean_for_equal_paths": {"sign": "The methods disagree on its sign.", "range_across_methods_1e-10_m3_C": 46.1, "as_percent_of_their_mean_size": 250.0, "equal_times_give_the_opposite_sign_in": ["r²SCAN", "LAK", "r²SCAN with spin–orbit coupling"]}, "from_that_mean": {"PBEsol": {"sign": "as of electrons", "Hall_density_1e22_per_cm3": 0.352, "Hall_density_per_atom": 0.0775}, "HSE06": {"sign": "as of holes", "Hall_density_1e22_per_cm3": 0.257, "Hall_density_per_atom": 0.0567}}, "by_band_in_r²SCAN_for_equal_paths": {"about": "The bands near the Fermi level, upwards in energy, but for those with next to no part. Two that a screw axis sticks together on a face of the zone count as one.", "bands": [{"percent_of_the_conductivity": 0.0, "part_of_the_mean_Hall_coefficient_1e-10_m3_C": 0.025}, {"percent_of_the_conductivity": 57.7, "part_of_the_mean_Hall_coefficient_1e-10_m3_C": 12.1}, {"percent_of_the_conductivity": 42.3, "part_of_the_mean_Hall_coefficient_1e-10_m3_C": -30.0}]}, "magnetoresistance": {"about": "The rise of the resistivity in a field, in % and to no finer than 0.001, for equal paths. It depends only on the field times the path. A mean is over fields and currents along x, y and z. These values have no lab check.", "transverse_mean": {"r²SCAN": {"100 T nm": 1.5, "1000 T nm": 56.0}, "PBEsol": {"100 T nm": 1.8, "1000 T nm": 68.0}, "LAK": {"100 T nm": 1.4, "1000 T nm": 54.0}, "HSE06": {"100 T nm": 1.3, "1000 T nm": 60.0}, "r²SCAN with spin–orbit coupling": {"100 T nm": 1.3, "1000 T nm": 54.0}}, "longitudinal_mean": {"r²SCAN": {"100 T nm": 0.82, "1000 T nm": 28.0}, "PBEsol": {"100 T nm": 0.88, "1000 T nm": 29.0}, "LAK": {"100 T nm": 0.8, "1000 T nm": 27.0}, "HSE06": {"100 T nm": 0.7, "1000 T nm": 25.0}, "r²SCAN with spin–orbit coupling": {"100 T nm": 0.72, "1000 T nm": 26.0}}, "in_r²SCAN_at_100_T_nm": {"field along x": {"current along x": 1.2, "current along y": 3.2, "current along z": 0.3}, "field along y": {"current along x": 3.3, "current along y": 1.2, "current along z": 0.3}, "field along z": {"current along x": 0.8, "current along y": 0.8, "current along z": 0.006}}}, "Fermi_surface": {"r²SCAN": {"rho_lambda_1e-16_ohm_m2": {"along a": 299.0, "along c": 17.5, "mean": 47.0}, "mean_speed_1e5_m_s": 2.7, "ballistic_conductance_1e15_S_m2": {"(0001)": 0.299, "(10-10)": 0.0529, "(11-20)": 0.0522, "(10-11)": 0.279}}, "PBEsol": {"rho_lambda_1e-16_ohm_m2": {"along a": 207.0, "along c": 18.5, "mean": 47.0}, "mean_speed_1e5_m_s": 2.36, "ballistic_conductance_1e15_S_m2": {"(0001)": 0.291, "(10-10)": 0.0655, "(11-20)": 0.0646, "(10-11)": 0.271}}, "LAK": {"rho_lambda_1e-16_ohm_m2": {"along a": 343.0, "along c": 17.9, "mean": 48.6}, "mean_speed_1e5_m_s": 2.92, "ballistic_conductance_1e15_S_m2": {"(0001)": 0.292, "(10-10)": 0.048, "(11-20)": 0.0476, "(10-11)": 0.271}}, "HSE06": {"rho_lambda_1e-16_ohm_m2": {"along a": 508.0, "along c": 19.1, "mean": 53.3}, "mean_speed_1e5_m_s": 3.78, "ballistic_conductance_1e15_S_m2": {"(0001)": 0.27, "(10-10)": 0.039, "(11-20)": 0.039, "(10-11)": 0.252}}, "r²SCAN with spin–orbit coupling": {"rho_lambda_1e-16_ohm_m2": {"along a": 313.0, "along c": 17.7, "mean": 47.7}, "mean_speed_1e5_m_s": 2.71, "ballistic_conductance_1e15_S_m2": {"(0001)": 0.296, "(10-10)": 0.0509, "(11-20)": 0.0502, "(10-11)": 0.275}}}, "at_0_K": {"Hall_coefficient_1e-10_m3_C": {"r²SCAN": {"equal_mean_free_paths": {"field along a": 8.1, "field along c": -79.7, "mean": -21.2}, "equal_relaxation_times": {"field along a": -11.1, "field along c": 24.2, "mean": 0.683}}, "PBEsol": {"equal_mean_free_paths": {"field along a": 3.73, "field along c": -56.4, "mean": -16.3}, "equal_relaxation_times": {"field along a": -15.6, "field along c": 2.66, "mean": -9.53}}, "LAK": {"equal_mean_free_paths": {"field along a": 13.9, "field along c": -73.0, "mean": -15.1}, "equal_relaxation_times": {"field along a": -10.5, "field along c": 30.9, "mean": 3.33}}, "HSE06": {"equal_mean_free_paths": {"field along a": 25.9, "field along c": 296.0, "mean": 116.0}, "equal_relaxation_times": {"field along a": -16.8, "field along c": 74.9, "mean": 13.8}}, "r²SCAN with spin–orbit coupling": {"equal_mean_free_paths": {"field along a": 8.21, "field along c": -86.4, "mean": -23.3}, "equal_relaxation_times": {"field along a": -10.4, "field along c": 25.8, "mean": 1.67}}}, "largest_change_of_a_component_with_finer_meshes_and_sheets_in_r²SCAN": {"equal_mean_free_paths": {"1e-10_m3_C": 0.36, "percent_of_the_largest_component": 0.5}, "equal_relaxation_times": {"1e-10_m3_C": 0.38, "percent_of_the_largest_component": 1.6}}}, "copper_calculated_likewise": {"Hall_coefficient_at_295_K_1e-10_m3_C": {"with_the_phonons'_scattering": {"r²SCAN": -0.399, "PBEsol": -0.389, "RPBE": -0.477}, "equal_mean_free_paths": {"r²SCAN": -0.357, "PBEsol": -0.358, "LAK": -0.35, "HSE06": -0.375}, "equal_relaxation_times": {"r²SCAN": -0.452, "PBEsol": -0.453, "LAK": -0.444, "HSE06": -0.472}}, "transverse_magnetoresistance_at_100_T_nm_percent": {"r²SCAN": 0.027, "PBEsol": 0.027, "LAK": 0.027, "HSE06": 0.028}}, "structure_in_r²SCAN": {"conventional_cell": {"lengths_A": [10.1228, 10.1228, 3.4762], "angles_deg": [90.0, 90.0, 120.0]}, "primitive_vectors_A": [[10.1228, 0.0, 0.0], [-5.0614, 8.7666, 0.0], [0.0, 0.0, 3.4762]], "fractional_sites": [["Nb", 0.4871, 0.1062, 0.25], ["Nb", 0.8938, 0.3809, 0.25], ["Nb", 0.6191, 0.5129, 0.25], ["Nb", 0.5129, 0.8938, 0.75], ["Nb", 0.1062, 0.6191, 0.75], ["Nb", 0.3809, 0.4871, 0.75], ["Se", 0.3333, 0.6667, 0.25], ["Se", 0.6667, 0.3333, 0.75], ["Se", 0.3419, 0.2812, 0.25], ["Se", 0.7188, 0.0607, 0.25], ["Se", 0.9393, 0.6581, 0.25], ["Se", 0.6581, 0.7188, 0.75], ["Se", 0.2812, 0.9393, 0.75], ["Se", 0.0607, 0.3419, 0.75]]}, "notes_on_the_results": {"doubts": ["In HSE06 the program warned of a possible lower state, with a gap or unpaired spins, though true metals can get that warning too. None was searched for.", "The mean Hall coefficient's sign depends on the scattering: r²SCAN's for equal paths is the opposite of that for equal times, and so may be wrong.", "In r²SCAN its ρλ differs 17-fold between directions, so a polycrystal's Hall coefficient can lie far from this mean.", "In HSE06 it conducts so poorly in some direction that the Hall components with the current or the Hall voltage along it, and so their mean, may be numerically unsure.", "In PBEsol the Hall tensor's terms change sharply with energy, which our row of energies may not resolve, so at 295 K it may be 10% off or more."]}, "run_times": ["r²SCAN relaxation of the crystal, with a search for lower electronic states, in our DFT code (14 atoms): 108 s on 32 vCPUs (AMD EPYC).", "r²SCAN Fermi sheets at 295 K, with their orbits in a magnetic field, in our DFT code (14 atoms): 54 s on 16 vCPUs (AMD EPYC).", "r²SCAN Fermi sheets at 0 K, with their orbits in a magnetic field, in our DFT code, 2 runs (14 atoms): 33 to 74 s each on 16 vCPUs (AMD EPYC 9755, Intel Xeon).", "PBEsol Fermi sheets at 295 K, with their orbits in a magnetic field, in our DFT code (14 atoms): 87 s on 16 vCPUs (Intel Xeon).", "PBEsol Fermi sheets at 0 K, with their orbits in a magnetic field, in our DFT code (14 atoms): 48 s on 16 vCPUs (Intel Xeon).", "LAK Fermi sheets at 295 K, with their orbits in a magnetic field, in our DFT code (14 atoms): 142 s on 16 vCPUs (Intel Xeon).", "LAK Fermi sheets at 0 K, with their orbits in a magnetic field, in our DFT code (14 atoms): 45 s on 16 vCPUs (AMD EPYC 9755).", "HSE06 Fermi sheets at 295 K, with their orbits in a magnetic field, in our DFT code (14 atoms): 140 s on 16 vCPUs (AMD EPYC).", "HSE06 Fermi sheets at 0 K, with their orbits in a magnetic field, in our DFT code (14 atoms): 131 s on 16 vCPUs (Intel Xeon).", "r²SCAN with spin–orbit coupling Fermi sheets at 295 K, with their orbits in a magnetic field, in our DFT code (14 atoms): 110 s on 16 vCPUs (AMD EPYC).", "r²SCAN with spin–orbit coupling Fermi sheets at 0 K, with their orbits in a magnetic field, in our DFT code (14 atoms): 407 s on 16 vCPUs (Intel Xeon).", "r²SCAN Fermi sheets at 295 K, for the sum over their triangles, in our DFT code (14 atoms): 128 s on 16 vCPUs (Intel Xeon).", "PBEsol Fermi sheets at 295 K, for the sum over their triangles, in our DFT code (14 atoms): 88 s on 16 vCPUs (Intel Xeon).", "LAK Fermi sheets at 295 K, for the sum over their triangles, in our DFT code, 2 runs (14 atoms): 202 to 363 s each on 16 vCPUs (Intel Xeon).", "HSE06 Fermi sheets at 295 K, for the sum over their triangles, in our DFT code, 2 runs (14 atoms): 266 to 1,237 s each on 16 vCPUs (AMD EPYC, Intel Xeon).", "r²SCAN with spin–orbit coupling Fermi sheets at 295 K, for the sum over their triangles, in our DFT code (14 atoms): 288 s on 16 vCPUs (AMD EPYC).", "r²SCAN Fermi sheets at 0 K, for the sum over their triangles, in our DFT code (14 atoms): 57 s on 16 vCPUs (Intel Xeon)."]}